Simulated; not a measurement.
{"formula": "Ra2CrNpO6", "space_group": "Fm-3m", "property": "electric field gradients and quadrupole couplings", "method": {"name": "r²SCAN+U (U = 1 eV on Cr and 1 eV on Np)", "program": "dft", "known_error": "In our tests on 74 crystals, none a known magnet or with a U, 83 quadrupole couplings lay typically 10% from the measured ones, but small ones can be far off, and in four salts with nearly degenerate d orbitals Fe's Mössbauer splittings were mostly 1.6 to 3 times too large."}, "notes": ["The gradients are for atoms at rest. Vzz is the tensor's principal value of largest size. A coupling is the size of eQVzz/h, for the isotope's tabulated quadrupole moment Q (Stone, IAEA, INDC(NDS)-0833, 2021).", "Spin–orbit coupling is left out, which can move the gradients at and beside Np. In our tests it moved some heavy elements' by next to nothing, and Bi's in Bi₂Se₃ by over half.", "We haven't compared a gradient at Ra with measurement, so the known error doesn't cover it.", "The gradients are those of the magnetic state, whose order, uneven filling of the orbitals or slight distortion can give a site a gradient or an asymmetry that the structure's symmetry forbids. Where it makes a site's atoms differ, the largest is given. An NQR line leaves out the hyperfine field of that order, which would split it.", "The remaining notes are on the crystal's structure and ground state.", "Nearly all the compounds of Ra from which the hull is built are copies of like elements' compounds, so a missing competing phase is likelier than usual.", "The ground state's moments on neptunium are the spins alone, without the orbital moments that spin–orbit coupling brings. The real moments on neptunium, and their order, may be quite different, or they may vanish.", "In our tests on oxides, the gap in r²SCAN with a U missed measured ones by 0.5 eV on average, and was about as often too wide as too narrow.", "With spin–orbit coupling a gap in r²SCAN+U is usually too narrow, so it needn't be nearer the real one than the gap without.", "r²SCAN+U can choose the wrong magnetic order, or give one to a crystal that really has none."], "caution": "The crystal's structure or ground state is in some doubt; see the notes after the results.", "structure": {"cell": {"a": 8.401}, "sites": [["Ra", "8c", 0.25, 0.25, 0.25], ["Cr", "4a", 0, 0, 0], ["Np", "4b", 0.5, 0.5, 0.5], ["O", "24e", 0.2435, 0, 0]], "relaxed_in": "r²SCAN+U (U = 1 eV on Cr and 1 eV on Np)", "starting_structure": "a guess, made by putting other elements into another crystal's structure, with its cell estimated from like compounds, by learned potentials and a fit to DFT's volumes"}, "values": {"sites": {"Ra": {"Vzz_1e21_V_per_m2": 1.32, "asymmetry": 0.0}, "Cr": {"Vzz_1e21_V_per_m2": 0.123, "asymmetry": 0.0, "isotope": "53Cr", "quadrupole_coupling_size_MHz": 0.446, "highest_NQR_line_MHz": 0.223}, "Np": {"Vzz_1e21_V_per_m2": null}, "O": {"Vzz_1e21_V_per_m2": 4.21, "asymmetry": 0.23, "Vzz_axis": "along ⟨100⟩ (along its bonds to Cr and Np)", "isotope": "17O", "quadrupole_coupling_size_MHz": 2.6, "highest_NQR_line_MHz": 0.773}}}, "ground_state": {"method": "r²SCAN+U", "program": "dft", "energy_above_hull_meV_per_atom": 0, "magnetic_order": "ferrimagnetic"}, "notes_on_the_results": {"notes": ["In 10²¹ V/m², Vzz comes out as +9.89 (asymmetry 0.00) at Np. That isn't given as a value, since the f shell may be partly filled, and this calculation can't be relied on for which of its orbitals are filled.", "By Löwdin's projections, O's p orbital along the axis of Vzz holds 1.55 electrons, and the two across it 1.67 each on average. These counts move charge from anions to cations, so they compare only between sites with like neighbours, and to about 0.03 electron. In our tests an imbalance of under 0.2 electron followed the gradient poorly.", "The remaining notes are on the crystal's structure and ground state.", "An order of the f orbitals strains the crystal by up to 0.4%, which is averaged out in the structure that is given.", "The electrons with a U may settle in several states, and this is the lowest that a search found in this cell."]}, "run_times": {"this_property": ["r²SCAN+U single point with electric field gradients (10 atoms, 320 k-points, spin-polarised): 56 s on 4 vCPUs (Intel Xeon).", "r²SCAN+U single point (10 atoms, 320 k-points, spin-polarised): 65 s on 4 vCPUs (Intel Xeon).", "Together these used 8.1 vCPU-minutes."]}}